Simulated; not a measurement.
{"formula": "Ba3AlHO4", "space_group": "Pnma", "property": "phonon spectrum", "method": {"name": "harmonic phonons by finite displacements in r²SCAN", "program": "The DFT code for the forces and phonopy 4.13 for the interpolation, with our own scripts for the force constants and sums", "known_error": "In our tests of r²SCAN on insulators without moments, the highest optical frequency at Γ, without any longitudinal shift, was typically 1.3% from the measured one (91 crystals) and the entropy at 298 K 1.2% (62), with nine in ten within about 6 and 4%, but one soft polar mode was 30% too low."}, "notes": ["The force constants are from frozen waves at 8 distinct wavevectors, on a superlattice that is at least 14 Å across.", "The LO–TO splitting is from Born charges and ε∞ found by perturbation theory with r²SCAN.", "The sums over the modes are given whether or not the crystal survives to each temperature, and leave out anharmonicity and thermal expansion.", "An instability between the calculated wavevectors could be missed, as could a weak one to a uniform strain.", "The Debye temperature is that of a Debye spectrum with the same mean frequency, and can lie far from the usual one, which rests on the sound waves.", "The dispersion's lines are in the reciprocal axes of the conventional cell, and run from Γ up to the wave that doubles the primitive cell. A point with * is interpolated, which is least sure for the lowest branches, and can make a real mode imaginary. At ζ = 0 the longitudinal modes have their shift for that direction. Only the lowest and the highest modes are listed, and … stands for the rest.", "Wavevectors q are in the reciprocal axes of the conventional cell.", "The remaining notes are on the crystal's structure and ground state.", "The gap in r²SCAN is typically 20 to 30% too narrow, by our tests."], "values": {"has_imaginary_modes": false, "highest_frequency_cm-1": 840, "optical_frequencies_at_gamma_cm-1": [60, 62, 68, 72, 73, 74, 74, 76, 77, 83, 84, 86, 86, 86, 92, 95, 95, 100, 100, 103, 104, 104, 106, 108, 109, 112, 117, 118, 118, 123, 124, 128, 137, 144, 144, 147, 150, 155, 157, 159, 162, 175, 175, 178, 180, 181, 186, 189, 191, 192, 195, 203, 206, 209, 214, 217, 226, 292, 294, 295, 299, 302, 321, 330, 345, 392, 398, 398, 401, 406, 411, 412, 423, 424, 425, 435, 455, 591, 593, 646, 656, 659, 664, 676, 678, 681, 681, 685, 686, 688, 690, 691, 693, 707, 712, 725, 737, 748, 751, 756, 756, 779, 782, 783, 840], "frequencies_at_zone_boundary_cm-1": {"q = (1/2, 0, 0)": [41, 41, 41, 41, 61, 61, 70, 70, 72, 72, 79, 79, 79, 79, 86, 86, 88, 88, 94, 94, 100, 100, 101, 101, 102, 102, 115, 115, 117, 117, 119, 119, 124, 124, 138, 138, 148, 148, 149, 149, 158, 158, 166, 166, 168, 168, 178, 178, 186, 186, 191, 191, 196, 196, 202, 202, 212, 212, 255, 255, 292, 292, 310, 310, 315, 315, 327, 327, 395, 395, 404, 404, 407, 407, 417, 417, 432, 432, 448, 448, 592, 592, 653, 653, 663, 663, 676, 676, 681, 681, 682, 682, 700, 700, 701, 701, 708, 708, 740, 740, 748, 748, 768, 768, 769, 769, 839, 839], "q = (0, 1/2, 0)": [50, 50, 51, 51, 65, 65, 70, 70, 75, 75, 80, 80, 82, 82, 87, 87, 94, 94, 96, 96, 97, 97, 99, 99, 108, 108, 111, 111, 117, 117, 121, 121, 123, 123, 133, 133, 143, 143, 146, 146, 163, 163, 168, 168, 171, 171, 174, 174, 182, 182, 188, 188, 191, 191, 192, 192, 231, 231, 248, 248, 293, 293, 302, 302, 316, 316, 342, 342, 397, 397, 402, 402, 408, 408, 416, 416, 430, 430, 437, 437, 644, 644, 654, 654, 662, 662, 666, 666, 683, 683, 688, 688, 691, 691, 695, 695, 710, 710, 717, 717, 752, 752, 757, 757, 807, 807, 820, 820], "q = (0, 0, 1/2)": [53, 53, 57, 57, 63, 63, 70, 70, 76, 76, 79, 79, 80, 80, 85, 85, 88, 88, 88, 88, 98, 98, 98, 98, 99, 99, 113, 113, 120, 120, 122, 122, 133, 133, 135, 135, 141, 141, 146, 146, 146, 146, 164, 164, 170, 170, 182, 182, 189, 189, 196, 196, 198, 198, 209, 209, 215, 215, 236, 236, 282, 282, 300, 300, 308, 308, 332, 332, 404, 404, 408, 408, 417, 417, 419, 419, 429, 429, 440, 440, 639, 639, 642, 642, 661, 661, 663, 663, 681, 681, 685, 685, 687, 687, 696, 696, 720, 720, 751, 751, 760, 760, 762, 762, 778, 778, 804, 804], "q = (0, 1/2, 1/2)": [56, 56, 62, 62, 64, 64, 68, 68, 70, 70, 74, 74, 82, 82, 84, 84, 89, 89, 95, 95, 101, 101, 103, 103, 111, 111, 112, 112, 118, 118, 122, 122, 132, 132, 139, 139, 141, 141, 152, 152, 155, 155, 170, 170, 173, 173, 174, 174, 183, 183, 186, 186, 187, 187, 202, 202, 209, 209, 255, 255, 282, 282, 302, 302, 302, 302, 339, 339, 402, 402, 409, 409, 410, 410, 413, 413, 435, 435, 455, 455, 620, 620, 623, 623, 662, 662, 665, 665, 682, 682, 688, 688, 695, 695, 700, 700, 712, 712, 730, 730, 765, 765, 767, 767, 791, 791, 812, 812], "q = (1/2, 1/2, 0)": [57, 57, 57, 57, 60, 60, 60, 60, 78, 78, 78, 78, 84, 84, 84, 84, 97, 97, 97, 97, 99, 99, 99, 99, 115, 115, 115, 115, 119, 119, 119, 119, 123, 123, 123, 123, 152, 152, 152, 152, 157, 157, 157, 157, 174, 174, 174, 174, 183, 183, 183, 183, 193, 193, 193, 193, 240, 240, 240, 240, 299, 299, 299, 299, 329, 329, 329, 329, 398, 398, 398, 398, 413, 413, 413, 413, 433, 433, 433, 433, 650, 650, 650, 650, 663, 663, 663, 663, 682, 682, 682, 682, 702, 702, 702, 702, 711, 711, 711, 711, 754, 754, 754, 754, 813, 813, 813, 813], "q = (1/2, 0, 1/2)": [59, 59, 60, 60, 62, 62, 66, 66, 69, 69, 78, 78, 81, 81, 85, 85, 88, 88, 93, 93, 98, 98, 105, 105, 105, 105, 107, 107, 116, 116, 122, 122, 129, 129, 137, 137, 141, 141, 147, 147, 152, 152, 159, 159, 176, 176, 180, 180, 186, 186, 194, 194, 203, 203, 206, 206, 209, 209, 235, 235, 293, 293, 298, 298, 311, 311, 322, 322, 405, 405, 408, 408, 411, 411, 429, 429, 430, 430, 435, 435, 639, 639, 642, 642, 658, 658, 661, 661, 682, 682, 682, 682, 697, 697, 698, 698, 724, 724, 747, 747, 752, 752, 759, 759, 793, 793, 796, 796], "q = (1/2, 1/2, 1/2)": [62, 62, 62, 62, 67, 67, 67, 67, 74, 74, 74, 74, 77, 77, 77, 77, 89, 89, 89, 89, 105, 105, 105, 105, 114, 114, 114, 114, 120, 120, 120, 120, 134, 134, 134, 134, 149, 149, 149, 149, 161, 161, 161, 161, 173, 173, 173, 173, 184, 184, 184, 184, 196, 196, 196, 196, 227, 227, 227, 227, 295, 295, 295, 295, 322, 322, 322, 322, 404, 404, 404, 404, 415, 415, 415, 415, 444, 444, 444, 444, 622, 622, 622, 622, 661, 661, 661, 661, 686, 686, 686, 686, 700, 700, 700, 700, 722, 722, 722, 722, 764, 764, 764, 764, 803, 803, 803, 803]}, "dispersion_cm-1": {"(ζ, 0, 0)": {"ζ = 0": [0, 0, 0, 60, 62, 67, 72, 73, 74, 74, 76, 77, 83, 84, 86, 86, 86, "…", 756, 779, 783, 837, 840], "ζ = 1/4*": [21, 21, 37, 57, 58, 60, 66, 70, 75, 76, 77, 81, 81, 82, 85, "…", 761, 776, 779, 838, 840], "ζ = 1/2": [41, 41, 41, 41, 61, 61, 70, 70, 72, 72, 79, 79, 79, 79, 86, 86, 88, 88, 94, 94, 100, 100, 101, 101, 102, 102, 115, 115, 117, 117, 119, 119, "…", 740, 740, 748, 748, 768, 768, 769, 769, 839, 839]}, "(0, ζ, 0)": {"ζ = 0": [0, 0, 0, 60, 62, 67, 72, 73, 74, 74, 77, 77, 83, 84, 86, 86, 86, 92, "…", 779, 782, 783, 821, 840], "ζ = 1/4*": [26, 28, 49, 61, 62, 66, 70, 71, 71, 74, 76, 76, 83, 85, 86, "…", 774, 790, 799, 818, 835], "ζ = 1/2": [50, 50, 51, 51, 65, 65, 70, 70, 75, 75, 80, 80, 82, 82, 87, 87, 94, 94, 96, 96, 97, 97, 99, 99, 108, 108, 111, 111, 117, 117, "…", 717, 717, 752, 752, 757, 757, 807, 807, 820, 820]}, "(0, 0, ζ)": {"ζ = 0": [0, 0, 0, 60, 62, 67, 72, 73, 74, 74, 76, 77, 83, 84, 86, 86, 86, "…", 772, 779, 782, 796, 840], "ζ = 1/4*": [30, 31, 48, 59, 63, 67, 68, 73, 74, 76, 76, 78, 81, 82, 82, 84, "…", 772, 775, 781, 795, 828], "ζ = 1/2": [53, 53, 57, 57, 63, 63, 70, 70, 76, 76, 79, 79, 80, 80, 85, 85, 88, 88, 88, 88, 98, 98, 98, 98, 99, 99, 113, 113, 120, 120, "…", 751, 751, 760, 760, 762, 762, 778, 778, 804, 804]}}, "density_of_states": {"bin_width_cm-1": 50, "percent_of_modes": [1, 19, 16, 14, 5, 3, 5, 1, 10, 0, 0, 0, 3, 11, 5, 5, 2]}, "mean_frequency_cm-1": 325, "mean_frequency_by_element_cm-1": {"Ba": 101, "Al": 490, "O": 358, "H": 695}, "debye_temperature_of_the_mean_frequency_K": 623, "widest_gap_cm-1": 136, "branch_groups": [{"branches": 68, "range_cm-1": [0, 348], "kinetic_energy_percent": {"Ba": 53, "O": 42}}, {"branches": 12, "range_cm-1": [392, 455], "kinetic_energy_percent": {"O": 73, "Al": 24}}, {"branches": 28, "range_cm-1": [591, 840], "kinetic_energy_percent": {"H": 42, "O": 39, "Al": 20}}], "zero_point_energy_meV_per_atom": 60.4, "vibrational_free_energy_meV_per_atom": {"50 K": 60, "100 K": 57, "200 K": 43, "298 K": 20, "600 K": -85, "1000 K": -281}, "vibrational_entropy_J_per_K_mol_atoms": {"50 K": 2.9, "100 K": 8.8, "200 K": 18.3, "298 K": 25.5, "600 K": 40.6, "1000 K": 52.7}, "isochoric_heat_capacity_J_per_K_mol_atoms": {"50 K": 5.7, "100 K": 11.1, "200 K": 16.5, "298 K": 19.5, "600 K": 23.2, "1000 K": 24.2}, "isochoric_specific_heat_at_298_K_J_per_g_K": 0.349, "mean_on_site_force_constant_N_per_m": {"Ba": 99, "Al": 469, "O": 163, "H": 29}, "rms_displacement_along_one_axis_at_298_K_Å": {"Ba": 0.09, "Al": 0.075, "O": 0.108, "H": 0.173}, "rms_displacement_along_one_axis_at_0_K_Å": {"Ba": 0.037, "Al": 0.044, "O": 0.065, "H": 0.158}, "rms_displacement_by_axis_at_298_K_Å": {"Ba": {"a": 0.089, "b": 0.085, "c": 0.095}, "Al": {"a": 0.076, "b": 0.072, "c": 0.077}, "O": {"a": 0.109, "b": 0.103, "c": 0.11}, "H": {"a": 0.163, "b": 0.182, "c": 0.174}}}, "structure": {"cell": {"a": 10.483, "b": 8.173, "c": 7.255}, "sites": [["Ba", "4c", 0.0363, 0.25, 0.0982], ["Ba", "8d", 0.1649, 0.0256, 0.602], ["Al", "4c", 0.396, 0.25, 0.8105], ["O", "4c", 0.2316, 0.25, 0.8703], ["O", "4c", 0.4879, 0.25, 0.0163], ["O", "8d", 0.0725, 0.5659, 0.1944], ["H", "4c", 0.2696, 0.25, 0.3391]], "relaxed_in": "r²SCAN", "starting_structure": "a measured one from the Crystallography Open Database"}, "ground_state": {"method": "r²SCAN", "program": "dft", "energy_above_hull_meV_per_atom": 0, "magnetic_order": "none"}, "notes_on_the_results": {"notes": ["The optical frequencies at Γ are without the shift of the longitudinal modes, which takes none above the highest.", "The zone's boundary is listed only where a wave doubles the cell. The softest mode there has 86% of its kinetic energy on Ba, and moves the atoms mostly along c. Ba moves furthest."]}, "run_times": {"this_property": ["r²SCAN single point (36 atoms, 32 k-points): 46 s on 4 vCPUs (AMD EPYC).", "r²SCAN single point, 136 runs: from 15 s (36 atoms, 32 k-points) to 47 s (72 atoms, 16 k-points) on 16 vCPUs, summing to 71 min.", "r²SCAN DFPT permittivity and Born charges with their ground state (36 atoms, 24 k-points, further k-points of its own for the field's response): 27 s on 16 vCPUs (AMD EPYC).", "phonopy, phonon spectrum and thermal properties from given force constants (36 atoms): 11 s on 4 vCPUs (AMD EPYC).", "phonopy, phonon density of states from given force constants (36 atoms): 5 s on 4 vCPUs (AMD EPYC).", "phonopy, phonon dispersion from given force constants (36 atoms): 5 s on 4 vCPUs (AMD EPYC).", "Together these used 19 vCPU-hours."]}}